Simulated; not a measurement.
{"formula": "Li8RhO6", "space_group": "R-3", "property": "refractive index and optical absorption", "method": {"name": "r²SCAN by independent particles, moved to HSE06's gap, without excitons, local fields, phonons or spin–orbit coupling", "program": "dft", "known_error": "We have no test on magnets, and in our tests on 54 other crystals with direct gaps over 1.2 eV, it missed the refractive index measured below the gap by 3% on average."}, "notes": ["The onsets share the error of HSE06's gap. In our one test on a magnet of a 4d or 5d metal HSE06's gap was about 2 eV wider than the measured one, and in 44 magnetic insulators of 3d metals it missed by 0.7 eV on average.", "The remaining notes are on the crystal's structure and ground state.", "r²SCAN can choose the wrong magnetic order, or give one to a crystal that really has none."], "caution": "Some of these results are doubtful; see the notes after them.", "structure": {"cell": {"a": 5.372, "c": 14.88}, "sites": [["Li", "6c", 0, 0, 0.3407], ["Li", "18f", 0.0172, 0.3178, 0.2161], ["Rh", "3a", 0, 0, 0], ["O", "18f", 0.0104, 0.3151, 0.0795]], "relaxed_in": "r²SCAN", "starting_structure": "a calculated one, made by putting other elements into a structure from the Materials Project or the Crystallography Open Database and relaxing it with the learned potential PET-OMat"}, "values": {"refractive_index_at_long_wavelengths": 2.1, "electronic_permittivity": 4.43, "refractive_index_at_589_nm": 1.86, "refractive_index_at_589_nm_by_polarisation": {"across c": 2.01, "along c": 1.52}, "birefringence_at_long_wavelengths": 0.23, "birefringence_at_589_nm": 1.168, "abbe_number": null, "onset_of_direct_absorption_at_1_per_μm_eV": 1.79, "onset_above_band_gap_eV": 0.05, "onset_of_direct_absorption_at_10_per_μm_eV": 1.97, "direct_absorption_at_589_nm_per_μm": 19, "efficiency_of_an_ideal_solar_cell_0.5_μm_thick_by_direct_absorption_percent": 22.8}, "ground_state": {"method": "r²SCAN", "program": "dft", "energy_above_hull_meV_per_atom": 8, "magnetic_order": "antiferromagnetic"}, "notes_on_the_results": {"notes": ["Every transition is moved up by 1.51 eV, which makes the least direct gap 1.75 eV, as in HSE06. That is also its band gap.", "The transition across r²SCAN's least direct gap is forbidden or nearly so: its Kane energy 2|p|²/m is under 0.01 eV. No transition at that point up to 3.0 eV higher has a mean Kane energy of 1 eV.", "Some polarisation reaches 1 per μm at 1.77 eV, and at 1.97 eV all of them do, a spread of 0.20 eV. By axis, it is first reached at 1.79 eV across c and 1.80 eV along c.", "Up to 9 eV, the mean ε₂, smoothed by 0.1 eV, has 5 peaks, of which the lowest in energy and the most prominent are 3.7 at 2.0 eV, 2.3 at 3.7 eV, 5.4 at 6.4 eV and 3.9 at 7.9 eV.", "Light of 589 nm lies above the direct gap, so the index there is the real part of a complex one, which we haven't tested and which can change fast with the wavelength. The mean index doesn't rise from 656 nm to 486, where it is 2.71 and 1.73, so it has no Abbe number.", "The mean indices, the absorption, its onsets and the efficiency are from n and k averaged over the three principal polarisations, whose permittivities are the eigenvalues of the complex tensor. The electronic permittivity is the mean of those eigenvalues in the static limit, and so needn't be the mean index squared. At 589 nm the three polarisations have indices of 1.29, 1.70 and 2.58, and coefficients 4πk/λ of 19, 29 and 6.8 per μm. The principal polarisations aren't all linear here, so their indices differ from those of linear ones, which give the birefringence. The calculated state has less symmetry than the space group, so the principal polarisations aren't those that the space group singles out, and this spectrum is that of one domain. A figure across c is from ε averaged over that plane. The onsets that are given for single polarisations are for linear ones, which needn't be these. Where the polarisations differ much, a real film or powder can be far from their mean, depending on its grains' size and orientation.", "Sunlight (AM1.5G) offers 21.2 mA/cm² above the band gap of 1.75 eV, of which a film 500 nm thick on a mirror, with no reflection at its front, absorbs 17.2. With only the radiative loss of a perfect absorber with that gap, a film's efficiency would be 22.8%. That is as uncertain as the absorption near the edge.", "The shift exceeds the gap that it corrects, so the strength of the absorption near the edge is uncertain. Where that absorption is strong, the index is uncertain too, even at long wavelengths. In a magnet one shift for all transitions is crude, and those within an ion's own shell, which colour many such crystals, are missing. Its magnetic order, with its orbitals, has less symmetry than the given structure, and so adds to any difference between polarisations. Domains, or warmth, would average that part out.", "The order of its spins splits polarisations that the given structure makes alike, so the spread of the onsets is unsure, and the birefringence may owe something to that order.", "HSE06 can hold up moments and open a false gap in a compound of a 4d or 5d metal that is really a metal, as many ruthenates and molybdates are.", "The remaining notes are on the crystal's structure and ground state.", "In its magnetic order, a distortion strains the crystal by up to 1.3% and shifts atoms by up to 0.06 Å, which is averaged out in the structure that is given.", "Without a U, the gap in r²SCAN of a compound with moments on an open d shell can be several times too narrow.", "The ground state leaves out spin–orbit coupling, which is strong on Rh, and can change or remove the moments, and with them the order and any gap."]}, "run_times": {"this_property": ["HSE06 single point (30 atoms, 32 k-points, spin-polarised): 82 s on 16 vCPUs (Intel Xeon).", "r²SCAN single point with independent-particle optics (30 atoms, 400 k-points, 153 bands, k·p interpolation between the k-points, spin-polarised): 4.8 min on 16 vCPUs (Intel Xeon).", "r²SCAN single point with independent-particle optics (30 atoms, 400 k-points, 1 k-point for the optics, 44 empty bands, spin-polarised): 1.8 min on 16 vCPUs (Intel Xeon).", "Together these used 2.1 vCPU-hours."]}}